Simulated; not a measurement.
{"formula": "CaLa3Bi2", "space_group": "P-4m2", "property": "Bader charges", "method": {"name": "r²SCAN+rVV10, with Bader's analysis of the density", "program": "our DFT code", "known_error": "In our tests on over 100 crystals, our DFT code's and VASP's mean charges of an element differed by 0.01 e in the median, and by about 0.3 e at most, in perchlorates, where our DFT code's match a calculation with all the electrons."}, "notes": ["Sites are numbered by element in the order of the structure's list, and are given only where an element's atoms differ by 0.05 e or more.", "A Bader charge is not an oxidation state: in a salt it's usually smaller, and in an alloy it also counts how the atoms share the space.", "Our own script averages the atoms' charges, and gives any maximum of the density on a bond between two like atoms of a non-metal or metalloid to those atoms.", "Electrons between the atoms, as in an electride, count as an atom's unless the density has a maximum there.", "The values leave out spin–orbit coupling."], "caution": "The crystal's structure or ground state is in some doubt; see the notes after the results.", "structure": {"cell": {"a": 4.722, "c": 9.175}, "sites": [["Ca", "1a", 0, 0, 0], ["La", "1b", 0.5, 0.5, 0], ["La", "2g", 0, 0.5, 0.3556], ["Bi", "2g", 0, 0.5, 0.7242]], "relaxed_in": "r²SCAN+rVV10", "starting_structure": "a calculated one from the Alexandria database"}, "values": {"mean_charges_e": {"Ca": 1.12, "La": 0.86, "Bi": -1.86}, "charges_of_unlike_sites_e": {"La1": 0.13, "La2": 1.23}, "mean_basin_volumes_Å3": {"Ca": 16.5, "La": 31.5, "Bi": 46.7}}, "ground_state": {"method": "r²SCAN+rVV10", "program": "our DFT code", "energy_above_hull_meV_per_atom": 83, "magnetic_order": "antiferromagnetic"}, "notes_on_the_results": {"notes": ["The remaining notes are on the crystal's structure and ground state.", "Only some starts reach its moments, and DFT often gives such a metal moments that the real one lacks, so this one's may not be real."]}, "run_times": {"this_property": ["Our DFT code, r²SCAN+rVV10 single point with Bader charges (12 atoms, 256 k-points, spin-polarised): 80 s on 16 vCPUs (Intel Xeon)."]}}